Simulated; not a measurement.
{"subject": "A step of wet etching: the Ge–Si bond of GeH(SiH₃)(OH)–SiH₃, attacked in water by H₂O₂ with F⁻, as an oxidant, with 3 further water molecules", "context": "The cluster is a free molecule that stands for one site of SiGe, with no lattice to hold it. The etchant is met in buffered HF with H₂O₂. Clusters and etchants are crossed systematically, so this needn't be a workable etch, and one step's rate isn't a film's etch rate.", "cluster_smiles": "[OH][GeH:1]([SiH3])[SiH3:2]", "etchant_smiles": "[OH:3][OH:4].[F-]", "numbered_atoms": "1 is the centre, 2 leaves it, and 3 or an atom like it attacks, and parts from 4. Protons on N, O, S and halogens are free to move, so the names are of the starting forms.", "total_charge": -1, "method": {"search": "A learned potential (OrbMol-v2), with a correction for the solvent that we fitted to DFT, searched at random for the complexes, intermediates and saddles, with protons passing directly or by way of the other molecules. It kept only paths on which the named etchant breaks the named bond, though a water may bind the centre too, and which leave the cluster's other bonds whole. So an attack by another of the molecules, on another bond or on a capping group may be faster. Most of that search ran on a quicker network that we taught to copy the potential, which then refined the lowest. All structures are closed shells, so no path by way of radicals, or of the solid's own electrons and holes, was searched.", "structures_and_vibrations": "B3LYP-D4 in PySCF, in a C-PCM continuum of water with SMD's radii (but at least 2 Å for metals), then converged the lowest candidates, followed each saddle downhill to both its ends by relaxations in short steps, and gave the vibrations, by differences of its forces. Its basis is def2-SVP on H to F, and def2-TZVP on heavier atoms without the main groups' f functions, with diffuse functions on N, chalcogens and halogens. Every structure, vibration and energy here is from DFT or beyond. ", "energies": "Final energies are single points by PySCF, in the def2-TZVPD basis with density fitting, in SMD's continuum of water at 25 °C, with SMD18's radii for Br and I and at least 2 Å for each metal. Elements past Kr have def2's scalar-relativistic core potentials, and there is no other relativity, no spin–orbit coupling and no counterpoise correction. The second continuum is C-PCM, with 1.2 times the van der Waals radii (1.32 Å for H, and at least 2.4 Å for metals) and no surface tensions. The values in a vacuum are on the same structures. There most ions with two or more negative charges don't bind their last electrons, which only the basis holds in. CCSD(T) is a composite estimate of its basis limit in a vacuum, with ωB97M-V's solvation energy added: Hartree–Fock in quadruple zeta, MP2's correlation extrapolated from triple and quadruple zeta (both by PySCF), and Psi4's DLPNO-CCSD(T) less its local MP2 in triple zeta, with its normal cut-offs, but for a tight one on pairs and looser ones on triples. The bases are jun-cc-pV(n+d)Z for H, B to F and Al to Cl, cc-pwCVnZ for the d block, and aug-cc-pwCVnZ less its highest diffuse shell for the heavier p block, with core potentials from Cu on. The d block's outer cores and the heavier p block's d shells are correlated, and other cores are frozen. On 14 small reactions of ours, the local approximation was 0.014 eV (0.6% of their mean size) from canonical CCSD(T) on average, and at most 0.04 eV (3%), and bound every complex a little too weakly.", "charges_and_bond_orders": "Charges, Wiberg's bond orders (both in intrinsic atomic orbitals) and frontier levels are ωB97M-V's in SMD. Atoms are numbered by their lines in that point's own structure, and angles are in degrees.", "free_energies": "A free energy adds to each method's energy the zero-point and thermal terms of a rigid rotor and harmonic oscillator, with Grimme's free-rotor entropy for soft modes, at 1 mol/L. Each state is the lowest arrangement that was found for it, with no symmetry number or entropy of conformers, so values are for one bond. Changes of conformer and of hydrogen bonds, the moves of protons away from an intermediate's centre or within the reactants' and products' complexes, and a metal's uptake of water are all taken to be fast.", "barriers_and_rates": "The barrier is the largest rise in free energy along the path, from the separate reactants, their complex, or any intermediate that is reached before that rise's top. B3LYP-D4, with estimated thermal terms, judges which minima off the path are so reached. But where such a minimum seemed deep enough to raise the barrier, and its way in lay within about 30 kJ/mol of that top, ωB97M-V at 25 °C settles it for all methods. Every method's barrier is along the path that is lowest by ωB97M-V, which needn't be its own lowest. Rates are Eyring's, with no tunnelling or recrossing. The continuum is that of pure water at 25 °C at every temperature, which is a rough stand-in for a hot or concentrated bath, and its own entropy is counted in the energy. Bringing molecules together costs a gas's entropy here, so a barrier from the separate reactants probably grows too fast with temperature, by roughly 15 kJ/mol in 100 K, and these rates give no reliable activation energy."}, "known_errors": "These calculations missed their check against measurements, in every method. On 31 measured rates of molecules in water, ωB97M-V's barriers are 13 kJ/mol (17%) off on average, which is over a hundredfold in rate. It orders 49 of 53 clearly different pairs of molecules' rates rightly, but its differences are about as far off as the measured ones are large. Against 19 etch rates of Si, Ge and their compounds, each taken as one site's barrier, it's 27 kJ/mol (30%) off, and orders only 16 of 21 clear pairs rightly, so it doesn't predict selectivities. Its 22 activation energies are 30 kJ/mol (51%) too low on average. No molecule tested an oxidation, fluoride's attack on Si, or any bond of Si or Ge but Si–O, and nothing tested HfO₂, ZrO₂, a low-k film or any III–V compound but AlN. For bonds of Ge, ωB97M-V rightly makes SiGe slower than Si in TMAH, but with a barrier 40 kJ/mol (46%) too high. That of Ge in H₂O₂ is 57 (83%) too high, which wrongly makes it slower than Si there, though it really etches far faster. In our oxidations by peroxides, ωB97M-V is on average 14 kJ/mol (about 12% of the barrier) above CCSD(T) at 100 highest saddles whose O–O is over 1.7 Å, by up to 49, but on average level with it at 292 shorter ones. So a barrier with a long O–O is probably too high, and its choice between two mechanisms with unlike O–O lengths is unreliable. The products' complex is the lowest oxidised form that was found, which may lie further steps beyond the last saddle. In our own tests, three new searches in place of the one, with an earlier and less thorough way of following them up, moved 102 barriers by 4 kJ/mol (6%) on average, 13 of them by over 10, and by at most 26. Converging and vibrating the structures again in a triple-zeta basis on every atom moved 21 smaller cases' barriers by 1.2 kJ/mol (1.4%) on average, and by at most 4. The forces leave out the grid's response. Adding it, on a finer grid, moved 34 structures' free energies by 0.3 kJ/mol on average (0.4% of a typical barrier), and by at most 3.", "separate_reactants": {"about": "The zero of every level is the cluster alone at 1 mol/L, and the etchant together with its waters at 1 mol/L, each in the continuum. That leaves out the coming together of F⁻ and H₂O₂ from a dilute bath, whose free energy is −6 kJ/mol by ωB97M-V at 1 mol/L, from three waters round each. The etchant's waters are arranged as in a further search, for forms with fewer hydrogen bonds, whose softer vibrations lower the free energy. ", "cluster": {"centre": "Ge2", "centre's_charge": 0.5, "centre's_neighbours": [{"atoms": "Ge2–Si4", "group": "SiH₃, which leaves", "length_ang": 2.402, "bond_order": 0.96, "charge": 0.42}, {"atoms": "Ge2–O1", "group": "OH", "length_ang": 1.845, "bond_order": 0.73, "charge": -0.89, "hydrogen_bonds_accepted": 0, "angle_from_the_leaving_atom": 108}, {"atoms": "Ge2–Si3", "group": "SiH₃", "length_ang": 2.402, "bond_order": 0.96, "charge": 0.42, "angle_from_the_leaving_atom": 115}, {"atoms": "Ge2–H6", "group": "H", "length_ang": 1.542, "bond_order": 0.95, "charge": -0.08, "angle_from_the_leaving_atom": 112}], "highest_filled_eV": -9.269, "lowest_empty_eV": 0.856}, "etchant_with_its_waters": {"molecules": "H₂O₂ + F⁻ + 3 H₂O", "highest_filled_eV": -10.671, "imaginary_modes_counted_as_real_per_cm": ["10i"]}}, "mechanism": "oxidation in several steps", "lowest_path_found": [{"point": "the reactants' complex", "molecules": "GeSi₂H₈O + H₂O₂ + F⁻ + 3 H₂O", "free_energy_at_25_C_kJ_per_mol": {"ωB97M-V": 25.2, "PBE0-D3(BJ)": 22.8, "r²SCAN-D4": 17.4, "LC-ωPBE-D3(BJ)": 29.1, "ωB97M-V in C-PCM": 23.5}, "energy_without_thermal_terms_by_ωB97M-V_kJ_per_mol": -51.9, "centre": "Ge2", "centre's_charge": 0.48, "centre's_neighbours": [{"atoms": "Ge2–Si4", "group": "SiH₃, which leaves", "length_ang": 2.4, "bond_order": 0.97, "charge": 0.42}, {"atoms": "Ge2–O1", "group": "OH", "length_ang": 1.84, "bond_order": 0.73, "charge": -0.85, "hydrogen_bonds_accepted": 1, "angle_from_the_leaving_atom": 109}, {"atoms": "Ge2–Si3", "group": "SiH₃", "length_ang": 2.401, "bond_order": 0.97, "charge": 0.41, "angle_from_the_leaving_atom": 116}, {"atoms": "Ge2–H12", "group": "H", "length_ang": 1.548, "bond_order": 0.94, "charge": -0.09, "angle_from_the_leaving_atom": 110}]}, {"point": "saddle 1", "what": "Between the two ends of its descents, Si4–O5 forms and H19 moves from O5 to O10.", "unstable_mode_per_cm": "334i", "that_mode_mostly_changes": ["O5–H19", "O10–H19"], "free_energy_at_25_C_kJ_per_mol": {"ωB97M-V": 90.1, "PBE0-D3(BJ)": 82.2, "r²SCAN-D4": 69.4, "LC-ωPBE-D3(BJ)": 96.8, "ωB97M-V in C-PCM": 84.0}, "energy_without_thermal_terms_by_ωB97M-V_kJ_per_mol": 2.0, "centre": "Ge2", "centre's_charge": 0.43, "centre's_neighbours": [{"atoms": "Ge2–Si4", "group": "SiH₃(O), which leaves", "length_ang": 2.4, "bond_order": 0.94, "charge": 0.55}, {"atoms": "Ge2–O1", "group": "OH", "length_ang": 1.88, "bond_order": 0.66, "charge": -0.81, "hydrogen_bonds_accepted": 2, "angle_from_the_leaving_atom": 114}, {"atoms": "Ge2–Si3", "group": "SiH₃", "length_ang": 2.403, "bond_order": 0.97, "charge": 0.41, "angle_from_the_leaving_atom": 116}, {"atoms": "Ge2–H12", "group": "H", "length_ang": 1.551, "bond_order": 0.94, "charge": -0.09, "angle_from_the_leaving_atom": 110}], "other_changing_bonds": [{"atoms": "Si4–O5", "length_ang": 2.063, "bond_order": 0.27}, {"atoms": "O5–H19", "length_ang": 1.313, "bond_order": 0.34}, {"atoms": "O10–H19", "length_ang": 1.13, "bond_order": 0.5}]}, {"point": "intermediate 1", "what": "an intermediate with the bond whole", "molecules": "GeSi₂H₉O₃⁻ + HF + 3 H₂O", "free_energy_at_25_C_kJ_per_mol": {"ωB97M-V": 75.6, "PBE0-D3(BJ)": 72.4, "r²SCAN-D4": 57.8, "LC-ωPBE-D3(BJ)": 90.1, "ωB97M-V in C-PCM": 61.9}, "energy_without_thermal_terms_by_ωB97M-V_kJ_per_mol": -7.5, "centre": "Ge2", "centre's_charge": 0.38, "centre's_neighbours": [{"atoms": "Ge2–Si4", "group": "SiH₃(O), which leaves", "length_ang": 2.419, "bond_order": 0.86, "charge": 0.61}, {"atoms": "Ge2–O1", "group": "OH", "length_ang": 1.904, "bond_order": 0.62, "charge": -0.78, "hydrogen_bonds_accepted": 1, "angle_from_the_leaving_atom": 122}, {"atoms": "Ge2–Si3", "group": "SiH₃", "length_ang": 2.405, "bond_order": 0.98, "charge": 0.41, "angle_from_the_leaving_atom": 113}, {"atoms": "Ge2–H12", "group": "H", "length_ang": 1.549, "bond_order": 0.95, "charge": -0.08, "angle_from_the_leaving_atom": 112}]}, {"point": "saddle 2", "what": "Between the two ends of its descents, H11 moves from O9 to O1 and H24 moves from O8 to O9.", "unstable_mode_per_cm": "404i", "that_mode_mostly_changes": ["O8–H24", "O9–H24", "O1–H11"], "free_energy_at_25_C_kJ_per_mol": {"ωB97M-V": 97.3, "PBE0-D3(BJ)": 84.2, "r²SCAN-D4": 69.3, "LC-ωPBE-D3(BJ)": 102.9, "ωB97M-V in C-PCM": 88.1}, "energy_without_thermal_terms_by_ωB97M-V_kJ_per_mol": 15.2, "centre": "Ge2", "centre's_charge": 0.39, "centre's_neighbours": [{"atoms": "Ge2–Si4", "group": "SiH₃(O), which leaves", "length_ang": 2.406, "bond_order": 0.89, "charge": 0.6}, {"atoms": "Ge2–O1", "group": "OH", "length_ang": 1.88, "bond_order": 0.66, "charge": -0.82, "hydrogen_bonds_accepted": 1, "angle_from_the_leaving_atom": 119}, {"atoms": "Ge2–Si3", "group": "SiH₃", "length_ang": 2.406, "bond_order": 0.98, "charge": 0.4, "angle_from_the_leaving_atom": 115}, {"atoms": "Ge2–H12", "group": "H", "length_ang": 1.553, "bond_order": 0.94, "charge": -0.1, "angle_from_the_leaving_atom": 111}], "other_changing_bonds": [{"atoms": "O1–H11", "length_ang": 1.413, "bond_order": 0.26}, {"atoms": "O8–H24", "length_ang": 1.314, "bond_order": 0.34}, {"atoms": "O9–H11", "length_ang": 1.074, "bond_order": 0.58}, {"atoms": "O9–H24", "length_ang": 1.129, "bond_order": 0.51}]}, {"point": "intermediate 2", "what": "an intermediate with the bond whole", "molecules": "GeSi₂H₁₀O₃ + F⁻ + 3 H₂O", "free_energy_at_25_C_kJ_per_mol": {"ωB97M-V": 76.0, "PBE0-D3(BJ)": 70.1, "r²SCAN-D4": 59.9, "LC-ωPBE-D3(BJ)": 87.0, "ωB97M-V in C-PCM": 63.6}, "energy_without_thermal_terms_by_ωB97M-V_kJ_per_mol": -8.6, "centre": "Ge2", "centre's_charge": 0.36, "centre's_neighbours": [{"atoms": "Ge2–Si4", "group": "SiH₃(O), which leaves", "length_ang": 2.401, "bond_order": 0.89, "charge": 0.64}, {"atoms": "Ge2–O1", "group": "OH₂", "length_ang": 1.953, "bond_order": 0.55, "charge": -0.71, "hydrogen_bonds_accepted": 0, "angle_from_the_leaving_atom": 118}, {"atoms": "Ge2–Si3", "group": "SiH₃", "length_ang": 2.403, "bond_order": 0.99, "charge": 0.43, "angle_from_the_leaving_atom": 118}, {"atoms": "Ge2–H12", "group": "H", "length_ang": 1.549, "bond_order": 0.96, "charge": -0.08, "angle_from_the_leaving_atom": 112}]}, {"point": "saddle 3", "what": "Between the two ends of its descents, Ge2–O5 forms, Ge2–Si4 breaks, O5–O6 breaks, H11 moves from O10 to O6 and H26 moves from O1 to O10.", "unstable_mode_per_cm": "429i", "that_mode_mostly_changes": ["O5–O6", "Ge2–O5"], "free_energy_at_25_C_kJ_per_mol": {"ωB97M-V": 107.0, "PBE0-D3(BJ)": 97.7, "r²SCAN-D4": 62.3, "LC-ωPBE-D3(BJ)": 141.8, "ωB97M-V in C-PCM": 99.7}, "energy_without_thermal_terms_by_ωB97M-V_kJ_per_mol": 31.7, "centre": "Ge2", "centre's_charge": 0.26, "centre's_neighbours": [{"atoms": "Ge2–Si4", "group": "SiH₃(O), which leaves", "length_ang": 2.767, "bond_order": 0.41, "charge": 0.83}, {"atoms": "Ge2–O1", "group": "OH₂", "length_ang": 1.981, "bond_order": 0.55, "charge": -0.7, "hydrogen_bonds_accepted": 0, "angle_from_the_leaving_atom": 122}, {"atoms": "Ge2–Si3", "group": "SiH₃", "length_ang": 2.427, "bond_order": 0.99, "charge": 0.39, "angle_from_the_leaving_atom": 123}, {"atoms": "Ge2–O5", "group": "O(O)(Si)", "length_ang": 2.701, "bond_order": 0.15, "charge": -0.56, "hydrogen_bonds_accepted": 2, "angle_from_the_leaving_atom": 37}, {"atoms": "Ge2–H12", "group": "H", "length_ang": 1.576, "bond_order": 0.93, "charge": -0.12, "angle_from_the_leaving_atom": 111}], "other_changing_bonds": [{"atoms": "O5–O6", "length_ang": 1.63, "bond_order": 0.83}]}, {"point": "the products' complex", "molecules": "GeSi₂H₈O₂ + F⁻ + 4 H₂O", "free_energy_at_25_C_kJ_per_mol": {"ωB97M-V": -412.7, "PBE0-D3(BJ)": -394.3, "r²SCAN-D4": -411.0, "LC-ωPBE-D3(BJ)": -401.5, "ωB97M-V in C-PCM": -418.7}, "energy_without_thermal_terms_by_ωB97M-V_kJ_per_mol": -500.0, "centre": "Ge2", "centre's_charge": 0.99, "centre's_neighbours": [{"atoms": "Ge2–Si4", "group": "SiH₃(O), which leaves", "length_ang": 3.205, "bond_order": 0, "charge": 1.02}, {"atoms": "Ge2–O1", "group": "OH", "length_ang": 1.803, "bond_order": 0.79, "charge": -0.87, "hydrogen_bonds_accepted": 1}, {"atoms": "Ge2–Si3", "group": "SiH₃", "length_ang": 2.392, "bond_order": 0.94, "charge": 0.43}, {"atoms": "Ge2–O5", "group": "O(Si)", "length_ang": 1.832, "bond_order": 0.67, "charge": -0.97, "hydrogen_bonds_accepted": 1}, {"atoms": "Ge2–H12", "group": "H", "length_ang": 1.536, "bond_order": 0.92, "charge": -0.09}]}], "barrier": {"at_25_C_kJ_per_mol": {"ωB97M-V": 107.0, "PBE0-D3(BJ)": 97.7, "r²SCAN-D4": 69.4, "LC-ωPBE-D3(BJ)": 141.8, "ωB97M-V in C-PCM": 99.7}, "range_over_the_methods_kJ_per_mol": 72.4, "that_range_as_percent_of_ωB97M-V's_barrier": 68, "by_ωB97M-V_it_runs": "from the separate reactants to saddle 3", "its_parts_by_ωB97M-V_kJ_per_mol": {"energy_in_a_vacuum": -2.7, "the_continuum": 34.5, "zero_point_energy": 8.0, "thermal_enthalpy": -6.6, "minus_T_times_entropy": 73.8}, "the_same_rise_by_the_structures'_B3LYP-D4_kJ_per_mol": 88.7}, "rates": [{"celsius": 25, "barrier_by_ωB97M-V_kJ_per_mol": 107.0, "log10_of_the_rate_per_second_with_1_mol_per_L_of_etchant_with_its_parts_together": {"ωB97M-V": -5.9, "PBE0-D3(BJ)": -4.3, "r²SCAN-D4": 0.6, "LC-ωPBE-D3(BJ)": -12.1, "ωB97M-V in C-PCM": -4.7}}, {"celsius": 80, "barrier_by_ωB97M-V_kJ_per_mol": 119.9, "log10_of_the_rate_per_second_with_1_mol_per_L_of_etchant_with_its_parts_together": {"ωB97M-V": -4.9, "PBE0-D3(BJ)": -3.5, "r²SCAN-D4": 0.4, "LC-ωPBE-D3(BJ)": -10.0, "ωB97M-V in C-PCM": -3.8}}], "net_reaction": {"about": "That bond's reaction with the neutral reagent, between separate molecules in the continuum with no explicit water, each at 1 mol/L but for water, which is pure. The path's own products may differ from these, as by taking up water. Against eight measured equilibria, ωB97M-V's net reactions are 28 kJ/mol (109%) too favourable for the four in which HF replaces a borate's OH, and 6 (47%) off on average for the rest.", "smiles": "OO + [OH][GeH]([SiH3])[SiH3] >> O + [OH][GeH]([SiH3])[O][SiH3]", "free_energy_at_25_C_kJ_per_mol": {"ωB97M-V": -447.1, "PBE0-D3(BJ)": -425.2, "r²SCAN-D4": -437.4, "LC-ωPBE-D3(BJ)": -440.9, "CCSD(T)": -454.3, "ωB97M-V in C-PCM": -446.5}, "energy_without_thermal_terms_by_ωB97M-V_kJ_per_mol": -462.8}, "other_saddles_or_held_points": {"about": "These are the structures' own B3LYP-D4 energies, with no thermal terms, above the reactants' complex. None is on the paths above.", "list": [{"between": ["the products' complex", "an intermediate with the bond broken and nothing in its place"], "is_a_saddle": true, "energy_kJ_per_mol": 55.6, "changing_bonds_ang": ["Ge–O 2.55", "O–O 1.59"]}, {"between": ["the reactants' complex", "intermediate 2"], "is_a_saddle": true, "energy_kJ_per_mol": 71.3, "changing_bonds_ang": ["Si–O 2.73"]}, {"between": ["intermediate 2", "an intermediate with the bond broken and nothing in its place"], "is_a_saddle": true, "energy_kJ_per_mol": 81.2, "changing_bonds_ang": ["Ge–Si 2.65"]}]}, "starts_in_the_search": 7784, "series": ["Ge(SiH₃)–SiH₃, with H or OH on the centre, in which what changes is the number of OH groups on the centre", "GeH(SiH₃)(OH)–SiH₃ with each etchant"], "structures_ang": {"the separate cluster": ["O -0.062 -1.923 1.148", "Ge 0.509 -0.267 0.570", "Si -1.205 1.333 1.089", "Si 1.058 -0.444 -1.761", "H -0.868 -2.200 0.685", "H 1.766 -0.060 1.440", "H -2.443 0.994 0.341", "H -0.759 2.695 0.695", "H -1.500 1.316 2.546", "H -0.163 -0.792 -2.533", "H 1.589 0.853 -2.253", "H 2.079 -1.503 -1.968"], "the reactants' complex": ["O -0.668 0.976 0.679", "Ge -1.703 0.778 -0.829", "Si -3.055 -1.180 -0.515", "Si -0.279 0.787 -2.760", "O -1.124 -0.644 2.717", "O -0.138 -1.681 2.521", "F 1.835 0.462 0.215", "O 2.162 -0.311 2.690", "O 0.893 -2.024 -0.167", "O 3.288 2.207 -1.081", "H 0.298 0.818 0.487", "H -2.601 2.039 -0.827", "H -2.211 -2.390 -0.358", "H -3.907 -1.022 0.692", "H -3.935 -1.353 -1.701", "H -1.141 0.883 -3.968", "H 0.624 1.966 -2.720", "H 0.532 -0.451 -2.844", "H -0.980 -0.036 1.928", "H 0.724 -1.207 2.706", "H 2.125 0.464 3.270", "H 2.103 0.050 1.763", "H 1.304 -1.129 -0.134", "H 0.386 -2.051 0.668", "H 2.721 1.545 -0.604", "H 2.745 2.503 -1.826"], "saddle 1": ["O 1.547 0.745 0.709", "Ge 1.365 1.253 -1.093", "Si 2.593 -0.417 -2.308", "Si -0.914 1.569 -1.777", "O -1.692 0.467 -0.217", "O -1.622 -0.967 -0.406", "F -0.878 -1.182 3.194", "O 0.547 -1.816 1.002", "O -3.078 -1.910 1.860", "O -0.756 0.940 1.985", "H 2.424 0.970 1.059", "H 2.137 2.598 -1.145", "H 1.982 -1.751 -2.069", "H 4.016 -0.467 -1.881", "H 2.545 -0.130 -3.767", "H -1.704 2.626 -1.082", "H -1.548 0.521 -2.619", "H -0.395 2.448 -2.935", "H -1.254 0.722 0.994", "H -0.772 -1.245 0.040", "H 0.080 -1.716 1.867", "H 1.065 -0.983 0.924", "H -2.749 -1.634 0.980", "H -2.313 -1.688 2.445", "H -0.824 0.063 2.553", "H 0.198 0.986 1.688"], "intermediate 1": ["O 1.676 0.447 0.788", "Ge 1.202 1.005 -0.970", "Si 2.943 -0.014 -2.280", "Si -1.002 0.610 -1.887", "O -1.353 -0.316 -0.298", "O -2.684 -0.938 -0.278", "F 0.986 1.827 2.579", "O -2.312 -1.451 2.481", "O -1.652 1.222 1.981", "O 0.274 -1.893 1.116", "H 0.578 -2.688 0.652", "H 1.499 2.519 -0.832", "H 4.290 0.447 -1.848", "H 2.781 0.296 -3.725", "H 2.882 -1.490 -2.109", "H -0.414 1.450 -3.073", "H -2.175 1.510 -1.668", "H -1.267 -0.604 -2.716", "H -0.340 -1.429 0.484", "H -2.734 -1.204 0.672", "H -2.104 -0.490 2.534", "H -1.447 -1.852 2.273", "H -1.488 0.793 1.108", "H -0.763 1.495 2.285", "H 1.312 1.206 1.762", "H 1.316 -0.457 0.970"], "saddle 2": ["O 1.532 0.173 0.844", "Ge 1.527 0.549 -0.997", "Si 3.186 -0.950 -1.888", "Si -0.569 0.566 -2.179", "O -1.549 -0.309 -0.847", "O -1.193 -1.711 -0.706", "F 0.022 -1.815 1.569", "O -1.334 -0.104 2.878", "O 0.252 1.669 2.348", "O -3.271 0.346 1.065", "H 0.855 1.106 1.661", "H 2.149 1.971 -0.946", "H 4.534 -0.727 -1.297", "H 3.297 -0.795 -3.364", "H 2.789 -2.355 -1.603", "H 0.237 1.392 -3.248", "H -1.564 1.666 -1.941", "H -0.835 -0.560 -3.127", "H -2.678 0.097 0.298", "H -0.723 -1.741 0.178", "H -2.133 0.046 2.301", "H -0.833 -0.853 2.419", "H -0.183 2.374 1.839", "H -0.533 0.909 2.633", "H 1.025 -0.658 1.070", "H -4.007 -0.284 1.038"], "intermediate 2": ["O 1.490 -0.002 0.854", "Ge 1.488 0.497 -1.034", "Si 3.202 -0.984 -1.835", "Si -0.615 0.548 -2.193", "O -1.602 -0.316 -0.886", "O -1.300 -1.733 -0.784", "F 0.084 -1.895 1.421", "O -1.449 -0.300 2.936", "O 0.314 1.700 2.456", "O -3.389 0.250 1.028", "H 1.102 0.728 1.439", "H 2.089 1.912 -0.847", "H 4.516 -0.715 -1.195", "H 3.345 -0.834 -3.307", "H 2.806 -2.385 -1.538", "H 0.260 1.366 -3.217", "H -1.568 1.679 -1.952", "H -0.892 -0.546 -3.173", "H -3.607 1.192 0.978", "H -0.781 -1.793 0.065", "H -2.201 -0.092 2.332", "H -0.915 -0.962 2.433", "H -0.137 2.402 1.962", "H -0.402 1.049 2.699", "H 0.919 -0.857 1.085", "H -2.758 0.090 0.274"], "saddle 3": ["O 1.423 -0.862 0.765", "Ge 1.443 0.288 -0.848", "Si 2.370 2.292 0.160", "Si -0.667 0.328 -2.638", "O -1.220 -0.108 -1.064", "O -2.825 -0.375 -0.971", "F 0.612 0.277 2.723", "O -1.133 -1.777 3.036", "O -1.345 1.493 1.327", "O -0.651 -2.481 0.281", "H -0.989 -1.779 -0.317", "H 2.706 -0.395 -1.497", "H 3.396 1.984 1.196", "H 1.324 3.140 0.787", "H 3.024 3.097 -0.909", "H -0.180 1.706 -2.929", "H -2.024 0.323 -3.299", "H 0.095 -0.668 -3.438", "H -0.596 -3.289 -0.251", "H -3.095 -0.182 -1.890", "H -0.515 -1.012 3.011", "H -1.078 -2.138 2.130", "H -1.305 0.988 0.493", "H -0.628 1.098 1.876", "H 1.092 -0.352 1.644", "H 0.765 -1.597 0.624"], "the products' complex": ["O 1.463 -0.867 0.294", "Ge 1.741 0.484 -0.867", "Si 2.543 2.464 0.210", "Si -0.811 0.509 -2.806", "O 0.068 0.918 -1.474", "O -2.621 -1.289 0.682", "F 0.508 0.085 2.448", "O -1.214 -1.793 3.147", "O -1.371 1.204 0.981", "O -0.497 -2.518 -0.658", "H -1.926 -1.758 0.165", "H 2.481 -0.149 -2.055", "H 1.445 3.031 1.026", "H 2.955 3.434 -0.835", "H 3.702 2.119 1.068", "H -0.962 1.691 -3.692", "H -2.156 0.056 -2.379", "H -0.137 -0.576 -3.564", "H -0.341 -3.411 -0.318", "H -2.273 -0.370 0.758", "H -0.532 -1.102 2.943", "H -1.814 -1.739 2.374", "H -0.947 1.226 0.100", "H -0.661 0.839 1.574", "H 1.110 -0.519 1.176", "H 0.247 -1.971 -0.298"]}, "run_times": ["search by a learned potential (OrbMol-v2) plus a model of solvation (26 atoms): 639 s on 32 vCPUs (AMD EPYC).", "convergence of saddles, with the descents to their ends, by B3LYP-D4 in C-PCM water, in PySCF, 6 runs (26 atoms): 386 to 1,231 s each on 8 vCPUs (AMD EPYC, Intel Xeon).", "relaxation of the lowest candidates by B3LYP-D4 in C-PCM water, in PySCF, 6 runs (26 atoms): 44 to 665 s each on 8 vCPUs (AMD EPYC, Intel Xeon).", "vibrations by B3LYP-D4 in C-PCM water, in PySCF, 8 runs (13 to 26 atoms): 101 to 1,432 s each on 16 vCPUs (AMD EPYC, Intel Xeon).", "def2-TZVPD single points in PySCF, in four functionals in SMD water, and in ωB97M-V also in C-PCM and a vacuum, 15 runs (3 to 26 atoms): 18 to 1,182 s each on 4 vCPUs (AMD EPYC, Intel Xeon).", "search by a learned potential (OrbMol-v2) plus a model of solvation, 3 runs (12 to 14 atoms): 15 to 355 s each on 16 vCPUs (AMD EPYC).", "relaxation of the lowest candidates by B3LYP-D4 in C-PCM water, in PySCF, 5 runs (3 to 14 atoms): 17 to 219 s each on 4 vCPUs (AMD EPYC).", "vibrations by B3LYP-D4 in C-PCM water, in PySCF, 4 runs (3 to 14 atoms): 7 to 249 s each on 4 vCPUs (AMD EPYC).", "search by a learned potential (OrbMol-v2) plus a model of solvation, 2 runs (3 to 4 atoms): 10 to 60 s each on 4 vCPUs (AMD EPYC)."]}